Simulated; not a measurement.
{"formula": "La2Pt2Al", "space_group": "C2/c", "property": "orbital make-up of the electronic states", "method": {"name": "r²SCAN, with Löwdin's projections of the states", "program": "our DFT code", "known_error": "In our tests on 61 crystals, our DFT code and VASP agreed within 0.05 eV on a centre and 1 point on a share nine times in ten, but another choice of orbitals often changes a share by 10 to 60% of itself, and typically moves a centre by 0.1 eV, or by 0.3 for an early metal's d and 0.7 for a metal's p."}, "notes": ["Our DFT code projects the states on free atoms' orbitals, made orthogonal by Löwdin's method, and our own script averages over energy, so counts and shares are approximate.", "A shell's centre is the mean energy of the middle 80% of its filled states, over all its element's atoms, and its marks are the means around their 10% and 90% points. Its count includes its share of the bonds, so a formally empty shell has one too.", "Energies are from the Fermi level, and states are counted down to −12 eV, or −17 for La 5d and Al 3p. A shell may have gaps between its marks, so its centre is a mean and needn't be a level. Weight in a distant band can pull a mark far out, and the centre too.", "Densities of states are of both spins, and are converged to about 5%, except beside narrow peaks and in dips. Those at the Fermi level are averaged over about 0.1 eV, so beside a steep edge they take in its tail.", "The rest of the states lies in shells that aren't named, such as most elements' outer s, or in no orbital, as between the atoms. Most metals' empty p shells aren't projected on, so their neighbours' counts and shares take in part of that weight.", "The d shell of La is wide enough to take in part of the neighbours' states, so its weight in the filled states and at the Fermi level can be too high.", "The f shell of La is empty in the free atom, so its count is mixed in from other states, and its weight in the filled states and at the Fermi level depends much on the projection.", "These states are calculated without spin–orbit coupling, which would split Pt 5d."], "structure": {"cell": {"a": 9.986, "b": 5.83, "c": 8.175, "beta": 104.26}, "sites": [["La", "8f", 0.1498, 0.1386, 0.1504], ["Pt", "8f", 0.129, 0.3703, 0.5024], ["Al", "4e", 0, 0.6336, 0.25]], "relaxed_in": "r²SCAN", "starting_structure": "a calculated one from the Alexandria database"}, "values": {"filled_shells": {"La 5d": {"electrons_per_atom": 2.1, "centre_eV": -2.59, "lower_mark_eV": -5.5, "upper_mark_eV": -0.3}, "La 4f": {"electrons_per_atom": 0.2, "centre_eV": -2.29, "lower_mark_eV": -4.5, "upper_mark_eV": -0.2}, "Pt 5d": {"electrons_per_atom": 8.9, "centre_eV": -3.74, "lower_mark_eV": -4.9, "upper_mark_eV": -2.4}, "Al 3p": {"electrons_per_atom": 2.1, "centre_eV": -2.59, "lower_mark_eV": -5.4, "upper_mark_eV": -0.4}}, "states_at_the_fermi_level_per_eV_per_atom": 0.63, "mean_states_per_eV_per_atom_in_ranges_from_the_fermi_level": {"−1.5 to 0 eV": 0.54, "−0.3 to 0 eV": 0.61, "0 to 0.3 eV": 0.68, "0 to 1.5 eV": 0.93}, "shares_at_the_fermi_level_percent": {"La 5d": 54, "Al 3p": 15, "Pt 5d": 12, "La 4f": 6, "the rest": 13}, "states_at_the_fermi_level_per_eV_per_atom_of_its_element": {"La 5d": 0.85, "La 4f": 0.092, "Pt 5d": 0.19, "Al 3p": 0.48}}, "ground_state": {"method": "r²SCAN", "program": "our DFT code", "energy_above_hull_meV_per_atom": 55, "magnetic_order": "none"}, "notes_on_the_results": {"notes": ["Within 1.5 eV of the Fermi level the density of states, per eV and atom and averaged over about 0.1 eV, is highest (1.22) at +0.60 eV. Within 1.5 eV of the Fermi level it is lowest (0.34) at the lower end of that range."]}, "run_times": {"this_property": ["Our DFT code, r²SCAN single point with density of states (10 atoms, 245 k-points, 1,521-point k-mesh for the density of states): 52 s on 16 vCPUs (AMD EPYC)."]}}